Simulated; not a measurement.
{"formula": "KNO3", "space_group": "Pnma", "property": "lattice thermal conductivity", "of": {"temperature_K": 300}, "method": {"name": "the phonons' Boltzmann equation with three-phonon, four-phonon and isotope scattering, and wave-like tunnelling between branches, on forces from r²SCAN", "program": "The DFT code, phono3py 4.13 and FourPhonon 1.3, with our own scripts for the force constants", "known_error": "In our tests near 300 K, some in PBEsol, crystals that were too anharmonic for this method or had imaginary modes came out at 0.3 to 4 times the measured value."}, "notes": ["The crystal is taken as perfectly ordered, and any mixing of its elements on one kind of site, as in a solid solution, would usually lower the conductivity, and greatly if their masses differ widely.", "An element's sites are numbered in the order in which the structure lists them.", "Wavevectors q are in the reciprocal axes of the conventional cell.", "The remaining notes are on the crystal's structure and ground state.", "The gap in r²SCAN is typically 20 to 30% too narrow, by our tests."], "caution": "Some of these results are doubtful; see the notes after them.", "values": {"conductivity_W_per_m_K": null}, "structure": {"cell": {"a": 7.464, "b": 5.573, "c": 6.733}, "sites": [["K", "4c", 0.0149, 0.25, 0.1887], ["N", "4c", 0.153, 0.25, 0.6308], ["O", "4c", 0.0548, 0.25, 0.7807], ["O", "8d", 0.2011, 0.0554, 0.5531]], "relaxed_in": "r²SCAN", "starting_structure": "a calculated one from the Materials Project"}, "ground_state": {"method": "r²SCAN", "program": "dft", "energy_above_hull_meV_per_atom": 0, "magnetic_order": "none"}, "notes_on_the_results": {"notes": ["The conductivity isn't settled, since the calculation gives its phonons a mean width of 26.3% of their frequencies, counting none as over 100%, which is too wide for the method, whose limit is 8%. That width may be the method's error, since the crystal has stiff bonds, with phonons up to 1481 cm⁻¹, and where such bonds swing, as in a molecular ion, this method can overstate four-phonon scattering. Without four-phonon scattering, whose calculated rates are unsure once they are so high, the mean width would be 3.8%. The fitted force constants give no imaginary phonon.", "The solution itself came to 0.72 W/(m K), as a mean over directions. That and the figures below may be far off, and count as no values. In our tests, crystals that were too anharmonic mostly came out at 0.4 to 0.9 times their measured conductivities, but CuI at 4 times. The force constants were fitted to the forces in 70 randomly displaced supercells, with Born charges found by perturbation theory with r²SCAN.", "By direction, the solution came to 0.55 W/(m K) along a, 0.94 along b and 0.67 along c.", "The heat capacity is 1.99 MJ/(m³ K). In displacements as large as classical thermal motion's, the cubic forces are 14% of the harmonic ones. The strongest bonds set that figure, which says little of a loosely held atom. Over all the modes, most of which carry little heat, the phonons' widths are on average 26.3% of their frequencies, and would be 3.8% without four-phonon scattering. Four-phonon collisions make 34% of the scattering of those that carry the heat.", "Half of the heat is carried by phonons below 42 cm⁻¹, and nine tenths below 89, in a spectrum that reaches 1481 and whose widest gap runs from 204 to 719. Half is carried by free paths of over 3.2 nm, in modes that hold 0.89% of the heat capacity. Half is carried by phonons that are faster than 2.2 km/s, and half by those that live longer than 1.4 ps. These medians follow whichever modes still carry the heat, so more scattering can raise them.", "By frequency, 48% of the heat is carried below 40 cm⁻¹, and from there, in steps of 20 cm⁻¹, the shares are 24, 15, 6, 2 and 2%, with 4% above 140. By branch, counted from the lowest at each wavevector, the first 6 carry 25, 26, 28, 4, 2 and 1%, and the other 54 together 12%.", "These are the 8 modes with the largest shares of the heat on this mesh of 441 wavevectors, each with its number of equivalent wavevectors, its frequency, speed and lifetime, and their joint share: branch 3 at q = (0, 1/9, 0), ×2, 31 cm⁻¹, 4.6 km/s, 4.2 ps, 3.7%; branch 3 at q = (1/7, 0, 0), ×2, 24 cm⁻¹, 3.6 km/s, 5.6 ps, 2.9%; branch 3 at q = (1/7, 1/9, 1/7), ×8, 45 cm⁻¹, 3.6 km/s, 1.6 ps, 2.8%; branch 3 at q = (0, 1/9, 1/7), ×4, 40 cm⁻¹, 3.9 km/s, 2.5 ps, 2.8%; branch 3 at q = (1/7, 1/9, 0), ×4, 38 cm⁻¹, 4.1 km/s, 2.3 ps, 2.7%; branch 3 at q = (0, 0, 1/7), ×2, 30 cm⁻¹, 4.1 km/s, 3.4 ps, 2.6%; branch 3 at q = (1/7, 0, 1/7), ×4, 37 cm⁻¹, 3.8 km/s, 1.9 ps, 2.0%; branch 1 at q = (1/7, 1/9, 1/7), ×8, 26 cm⁻¹, 2.1 km/s, 3.4 ps, 2.0%. The modes nearest Γ also stand for the longer waves that the mesh misses, so their shares, and those of the lowest frequencies, depend on the mesh. The four-phonon rates are sampled at random, so the lifetime and share of a mode that is scattered mostly that way can be far off.", "It would be 40% higher without four-phonon scattering, the same with one isotope of each element, and the same by relaxation times, which treat every collision as resisting the flow. Tunnelling between modes gives 59% of it, or 0.43 W/(m K), which is left out of the shares of the heat above. Our own correction for the longest sound waves, which phono3py's mesh samples poorly, gives 6% of the conductivity. In grains of 100 nm, whose walls scatter every phonon, it is 0.70 W/(m K), or 97% as much. That includes 0.43 W/(m K) of tunnelling, which was calculated again with the walls' scattering added to the modes' widths. Of the heat in those grains, tunnelling aside, half is carried below 45 cm⁻¹ and nine tenths below 91, and the lowest three branches carry 79%. With tunnelling, the conductivity within such a grain is 0.54 W/(m K) along a, 0.92 along b and 0.65 along c. Tunnelling isn't calculated again for the mean values without four-phonon scattering and with one isotope of each element, but is held at 0.43 W/(m K).", "By the fitted force constants, the lowest optical mode at Γ is 67 cm⁻¹, moving the atoms mostly along b, with 59% of its kinetic energy on O (52% on O2), 25% on K and 16% on N; and the lowest mode of the waves that double the cell, at q = (0, 0, 1/2), is 45 cm⁻¹, moving the atoms mostly along b, with 49% of its kinetic energy on O (36% on O2 and 12% on O1), 37% on K and 14% on N. A mode can be low because its atoms are heavy, so these shares needn't show which atom is held most loosely.", "At 300 K its phonons are strongly damped. Heat then also shifts their frequencies, which is left out, and can change the value by a third or more. The widths and the four-phonon share may be too high, and the conductivity too low, since the crystal has stiff bonds, with phonons up to 1481 cm⁻¹, and where such bonds swing, as in a molecular ion, this method can overstate four-phonon scattering.", "A separate calculation of its harmonic spectrum, by frozen waves, found no imaginary mode at its own wavevectors."]}, "run_times": {"this_property": ["Drawing of randomly displaced supercells: 2 s on 4 vCPUs (Intel Xeon).", "r²SCAN single point, 70 runs: from 4 s (80 atoms, 4 k-points) to 37 s (100 atoms, 6 k-points) on 16 vCPUs, summing to 18 min.", "r²SCAN single point, 4 runs (60 atoms, 4 k-points): 19 to 25 s each on 4 vCPUs (Intel Xeon), summing to 87 s.", "r²SCAN DFPT permittivity and Born charges with their ground state (20 atoms, 36 k-points, further k-points of its own for the field's response): 11 s on 16 vCPUs (AMD EPYC).", "phono3py and FourPhonon, phonon Boltzmann transport with three-phonon scattering and randomly sampled four-phonon processes, after a fit of force constants to given forces (20 atoms, 441 three-phonon q-points): 3.5 min on 16 vCPUs (AMD EPYC).", "Together these used 5.9 vCPU-hours."]}}